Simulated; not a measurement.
{"material": "amorphous SiO₂/largely crystalline HfO₂ with an oxide layer of 75% Mg and 25% Ge", "family": "dipole layers between amorphous silica and largely crystalline hafnia", "design": {"dopant": "Ge", "codopant": "Mg", "share": 75}, "added_cations_1e14_per_cm2": {"Ge": 1.81, "Mg": 5.44}, "method": "Learned potentials made this structure. NEP89 quenched the two films, and PET-MAD relaxed them, and then, with every mass set to 25 u, melted the middle of the stack at 5000 K, held it at 3200 K for 4.5 ps, cooled it to 1400 K in 9 ps and then to 100 K, and relaxed it. r²SCAN at 500 eV (PAW, Γ point, dipole correction) then relaxed it for up to 12 steps, towards 0.12 eV/Å. Atoms tagged 0 stayed where the potentials put them, and those tagged 2 moved as one body. The undoped stacks' and crystalline oxides' values were calculated beforehand in the DFT code, with the same PAW files. A threshold shift is the vacuum step of a blank, which is the same stack with a layer of HfO₂, less this stack's.", "check_against_measurements": "This method missed its check: for six elements, differences between mean shifts were 0.32 V off, where 0.25 was allowed and predicting no change gives 0.44. That supports a large change's direction, and not its size. The other quantities are unchecked. No measured shift was compared for Ge.", "limits": "There is no silicon channel, gate metal or fixed charge, and the layer was put at the interface by hand. The potentials have no explicit long-range electrostatics. PET-MAD's energies favour large dipoles more than r²SCAN's do, so it probably exaggerates differences between layers. The slab's free faces can set its gap. The melt's height is fixed by an assumed volume for each oxide, which the added thickness mostly repeats.", "note": "This is one small glass. Its step scatters from glass to glass by 0.6 to 1.2 V, depending on the layer, so only the mean of many is a prediction. A state's shares are as the DFT code divides it among the atoms, and another division would give other shares.", "zero_of_the_shifts": "The blank only adds HfO₂ to HfO₂, which should shift nothing, yet its vacuum step lies 0.26 ± 0.05 V from that of the stack with no layer, for an unknown cause. So the zero of these shifts is unsure by about that much, and those from the blank were mostly more negative than the measured ones.", "threshold_shift_of_all_cells_V": {"mean": -0.305, "standard_error": 0.086, "cells": 127, "mean_from_the_stack_with_no_layer": -0.042}, "r2SCAN": {"vacuum_step_hafnia_less_silica_eV": -0.887, "slab_gap_eV": 4.286, "highest_filled_state_shares": {"O": 0.95, "Si": 0.0, "Hf": 0.04, "Mg": 0.01, "Ge": 0.0}, "lowest_empty_state_shares": {"O": 0.39, "Si": 0.0, "Hf": 0.61, "Mg": 0.0, "Ge": 0.0}, "threshold_shift_V": -0.815, "largest_force_left_eV_per_angstrom": 0.266, "dopants": {"Ge": {"effective_coordination_number": 3.95, "oxygen_bond_angstrom": 1.752, "share_of_its_oxygens_on_Si": 0.14, "share_of_its_oxygens_on_Hf": 0.57}, "Mg": {"effective_coordination_number": 4.21, "oxygen_bond_angstrom": 2.006, "share_of_its_oxygens_on_Si": 0.53, "share_of_its_oxygens_on_Hf": 0.53}}, "Si_O_Si_bridges": 42, "oxygens_on_one_Si": 12, "O_O_bonds": 0}, "structure_from_the_learned_potentials": {"cell_angstrom": [10.5, 10.5, 28.0], "elements": "O O O O O Si Si Si Si O Si Si O O O O O O O O Si Si O O Si Si O O O O Si O O Si Si O O Si O O Si Si Si Si O Si O O O O O O Si Si O O O Si O O O O O Si O O O O O Si O O Hf O Hf Hf Hf Hf O O O O O O O O O O O Hf O O O O O O O O O O O O O O Hf Hf Hf O O O O O Hf Hf Hf O O O O O Hf Hf Hf Hf Hf Hf O Hf O Hf Hf O O O O O Hf Hf O O Hf O O O O O Mg O O O Mg O O Ge O Mg Ge Mg O Mg Mg O", "tags": "011010011110010011100101011000111100001111111011100001110000000000111001221111211121211221222121121212211212212121211212122122221122111121222112111111111111111111", "positions_angstrom": [[1.5, 6.109, 8.567], [1.059, 3.648, 10.65], [9.883, 9.71, 11.944], [9.453, 1.032, 5.24], [8.245, 8.162, 10.629], [4.208, 8.184, 6.245], [9.647, 2.476, 6.035], [7.287, 7.028, 11.254], [9.035, 0.117, 13.013], [4.026, 9.488, 10.66], [7.066, 4.254, 9.488], [3.072, 6.487, 8.433], [7.533, 4.379, 7.936], [7.648, 6.673, 12.829], [8.498, 3.562, 5.621], [2.8, 2.696, 7.559], [2.07, 1.389, 9.779], [0.85, 5.747, 12.223], [3.475, 7.724, 12.417], [9.347, 2.106, 7.598], [7.524, 4.675, 6.35], [0.029, 4.788, 11.203], [7.769, 8.031, 7.678], [3.603, 2.919, 11.029], [6.704, 9.218, 7.708], [0.124, 6.845, 8.95], [5.788, 7.545, 11.143], [3.265, 4.152, 5.475], [8.193, 6.123, 5.965], [9.105, 8.671, 5.438], [2.05, 2.403, 11.073], [6.177, 3.108, 12.022], [9.167, 0.096, 9.691], [7.041, 1.922, 11.234], [9.963, 10.041, 5.751], [0.976, 9.902, 5.232], [5.645, 8.907, 6.523], [2.952, 1.328, 8.424], [6.032, 0.786, 10.734], [2.701, 9.791, 14.577], [3.543, 10.226, 15.903], [4.232, 7.912, 11.015], [9.515, 9.182, 10.469], [4.852, 3.872, 11.262], [9.963, 5.702, 9.919], [2.338, 2.895, 6.002], [8.046, 1.207, 12.256], [3.541, 6.84, 9.972], [5.467, 4.123, 9.744], [3.351, 7.867, 7.598], [0.69, 3.065, 5.87], [9.98, 10.101, 7.373], [4.397, 5.188, 6.113], [5.104, 10.346, 9.826], [5.942, 9.176, 9.107], [4.507, 5.091, 12.193], [5.934, 4.643, 5.91], [2.359, 10.478, 5.847], [3.961, 5.355, 7.681], [3.424, 9.337, 5.425], [2.252, 0.192, 7.479], [2.692, 1.472, 5.252], [4.458, 0.77, 8.687], [8.807, 7.499, 6.572], [10.143, 7.243, 7.435], [4.354, 6.725, 5.498], [0.163, 8.264, 9.77], [7.401, 5.525, 10.528], [7.71, 2.827, 10.03], [9.003, 0.622, 8.155], [7.481, 0.161, 7.725], [9.754, 6.934, 15.361], [4.0, 4.992, 22.339], [5.15, 3.241, 22.764], [7.891, 8.369, 18.469], [5.505, 6.392, 17.294], [0.156, 7.071, 17.131], [0.392, 10.46, 17.444], [10.4, 3.251, 22.768], [1.516, 10.311, 19.155], [5.366, 3.521, 15.266], [1.963, 3.228, 18.806], [2.708, 3.249, 22.715], [4.236, 4.786, 17.428], [5.47, 4.992, 20.95], [0.289, 4.023, 14.867], [6.76, 6.66, 19.047], [5.469, 8.494, 20.948], [10.396, 10.25, 22.763], [2.927, 8.594, 18.587], [7.954, 10.248, 22.714], [7.996, 8.498, 20.756], [5.471, 1.496, 20.945], [4.17, 10.07, 19.087], [2.705, 10.246, 22.711], [9.462, 8.999, 17.399], [7.964, 3.843, 14.366], [2.749, 1.501, 20.756], [4.745, 2.162, 17.882], [2.747, 8.5, 20.751], [2.785, 3.102, 15.823], [5.147, 10.245, 22.761], [5.145, 6.743, 22.763], [8.294, 9.555, 13.984], [7.526, 7.905, 14.611], [1.335, 10.251, 21.238], [3.267, 1.251, 18.808], [7.998, 4.997, 20.758], [10.396, 6.747, 22.764], [1.454, 8.584, 17.1], [7.953, 6.751, 22.714], [1.517, 5.408, 16.95], [6.589, 3.245, 21.238], [7.741, 1.495, 18.505], [1.338, 3.251, 21.24], [4.059, 6.955, 18.608], [4.845, 6.39, 15.433], [8.0, 1.5, 20.757], [9.6, 1.067, 18.418], [7.957, 3.248, 22.715], [2.711, 5.185, 18.623], [3.998, 8.494, 22.336], [9.248, 8.498, 22.342], [8.222, 4.925, 18.643], [6.584, 6.744, 21.239], [9.251, 4.997, 22.342], [2.704, 6.75, 22.707], [4.003, 1.494, 22.339], [1.531, 6.845, 19.116], [0.751, 3.365, 16.627], [6.586, 10.246, 21.238], [0.219, 8.5, 20.952], [2.613, 0.447, 17.03], [7.07, 3.29, 19.178], [7.027, 10.164, 18.982], [7.45, 2.098, 16.618], [9.252, 1.5, 22.343], [3.868, 7.878, 14.448], [0.221, 1.503, 20.952], [2.749, 4.994, 20.754], [1.334, 6.748, 21.235], [7.075, 4.976, 16.915], [9.253, 6.71, 18.527], [0.219, 4.999, 20.95], [9.994, 1.071, 13.823], [9.664, 3.965, 17.761], [1.412, 0.896, 14.118], [2.472, 6.301, 14.371], [1.72, 1.815, 12.489], [7.02, 7.846, 16.663], [2.763, 5.893, 12.409], [4.627, 0.846, 15.466], [5.747, 8.419, 14.076], [7.06, 3.56, 15.787], [9.335, 4.112, 12.065], [0.495, 5.867, 14.201], [4.368, 2.429, 16.198], [9.65, 2.989, 13.686], [4.063, 8.794, 16.484], [7.521, 4.647, 12.666], [3.408, 4.998, 15.529], [0.539, 1.433, 16.102]]}, "structure_after_r2SCAN": {"cell_angstrom": [10.5, 10.5, 28.0], "elements": "O O O O O Si Si Si Si O Si Si O O O O O O O O Si Si O O Si Si O O O O Si O O Si Si O O Si O O Si Si Si Si O Si O O O O O O Si Si O O O Si O O O O O Si O O O O O Si O O Hf O Hf Hf Hf Hf O O O O O O O O O O O Hf O O O O O O O O O O O O O O Hf Hf Hf O O O O O Hf Hf Hf O O O O O Hf Hf Hf Hf Hf Hf O Hf O Hf Hf O O O O O Hf Hf O O Hf O O O O O Mg O O O Mg O O Ge O Mg Ge Mg O Mg Mg O", "tags": "011010011110010011100101011000111100001111111011100001110000000000111001221111211121211221222121121212211212212121211212122122221122111121222112111111111111111111", "positions_angstrom": [[1.5, 6.109, 8.567], [1.494, 3.921, 10.654], [9.937, 9.644, 11.921], [9.453, 1.032, 5.24], [8.254, 8.126, 10.582], [4.208, 8.184, 6.245], [9.647, 2.476, 6.035], [7.298, 6.979, 11.194], [9.084, 0.016, 13.02], [4.054, 9.499, 10.652], [7.078, 4.192, 9.486], [3.072, 6.487, 8.433], [7.533, 4.379, 7.936], [7.613, 6.625, 12.769], [8.498, 3.562, 5.621], [2.8, 2.696, 7.559], [2.081, 1.472, 9.78], [0.909, 5.864, 12.228], [3.462, 7.702, 12.334], [9.347, 2.106, 7.598], [7.524, 4.675, 6.35], [0.224, 4.861, 11.159], [7.769, 8.031, 7.678], [3.787, 2.634, 11.222], [6.704, 9.218, 7.708], [0.143, 6.869, 8.938], [5.787, 7.453, 11.045], [3.265, 4.152, 5.475], [8.193, 6.123, 5.965], [9.105, 8.671, 5.438], [2.16, 2.471, 11.081], [6.345, 3.063, 12.051], [9.163, 0.08, 9.684], [7.152, 1.86, 11.229], [9.963, 10.041, 5.751], [0.976, 9.902, 5.232], [5.645, 8.907, 6.523], [2.952, 1.328, 8.424], [6.1, 0.762, 10.728], [2.897, 9.835, 14.462], [3.869, 10.271, 15.71], [4.254, 7.919, 10.966], [9.523, 9.163, 10.453], [4.953, 3.727, 11.362], [10.026, 5.72, 9.918], [2.338, 2.895, 6.002], [8.185, 1.157, 12.211], [3.547, 6.821, 9.96], [5.486, 4.049, 9.819], [3.351, 7.867, 7.598], [0.69, 3.065, 5.87], [9.98, 10.101, 7.373], [4.397, 5.188, 6.113], [5.134, 10.363, 9.827], [5.944, 9.176, 9.102], [4.516, 4.918, 12.302], [5.934, 4.643, 5.91], [2.359, 10.478, 5.847], [3.961, 5.355, 7.681], [3.424, 9.337, 5.425], [2.252, 0.192, 7.479], [2.692, 1.472, 5.252], [4.458, 0.77, 8.687], [8.807, 7.499, 6.572], [10.143, 7.243, 7.435], [4.354, 6.725, 5.498], [0.19, 8.289, 9.736], [7.468, 5.465, 10.498], [7.751, 2.766, 9.984], [9.003, 0.622, 8.155], [7.481, 0.161, 7.725], [10.296, 6.881, 15.392], [4.43, 5.014, 22.17], [5.58, 3.263, 22.595], [8.27, 8.397, 18.306], [5.912, 6.43, 17.122], [0.573, 7.103, 17.109], [0.806, 10.478, 17.307], [10.83, 3.272, 22.599], [1.958, 10.35, 18.992], [5.785, 3.509, 15.061], [2.427, 3.23, 18.619], [3.138, 3.27, 22.546], [4.588, 4.906, 17.052], [5.901, 5.014, 20.781], [0.63, 3.932, 14.699], [7.12, 6.658, 18.85], [5.9, 8.516, 20.779], [10.827, 10.272, 22.594], [3.352, 8.628, 18.446], [8.385, 10.27, 22.545], [8.427, 8.52, 20.587], [5.901, 1.517, 20.776], [4.602, 10.102, 18.896], [3.135, 10.267, 22.542], [9.875, 9.028, 17.344], [8.384, 3.793, 14.215], [3.179, 1.522, 20.587], [5.138, 2.234, 17.655], [3.178, 8.521, 20.582], [3.194, 3.154, 15.558], [5.577, 10.266, 22.592], [5.575, 6.764, 22.594], [8.25, 9.447, 13.874], [7.17, 7.917, 14.426], [1.766, 10.272, 21.069], [3.71, 1.298, 18.644], [8.428, 5.018, 20.59], [10.826, 6.769, 22.595], [1.885, 8.626, 16.969], [8.383, 6.773, 22.545], [1.796, 5.368, 16.897], [7.019, 3.266, 21.069], [8.189, 1.52, 18.356], [1.769, 3.273, 21.071], [4.467, 6.974, 18.414], [5.472, 6.572, 15.078], [8.43, 1.522, 20.588], [10.055, 1.134, 18.268], [8.387, 3.27, 22.546], [3.125, 5.2, 18.389], [4.428, 8.515, 22.168], [9.678, 8.519, 22.173], [8.614, 4.936, 18.464], [7.015, 6.766, 21.07], [9.681, 5.019, 22.174], [3.134, 6.771, 22.538], [4.433, 1.516, 22.17], [1.973, 6.866, 18.968], [1.147, 3.374, 16.454], [7.016, 10.268, 21.069], [0.65, 8.521, 20.783], [3.032, 0.529, 16.873], [7.465, 3.303, 19.011], [7.458, 10.205, 18.833], [7.82, 2.071, 16.463], [9.682, 1.521, 22.174], [3.937, 7.905, 14.328], [0.651, 1.525, 20.783], [3.179, 5.016, 20.585], [1.764, 6.77, 21.066], [7.452, 4.984, 16.728], [9.602, 6.725, 18.44], [0.649, 5.02, 20.781], [10.077, 0.903, 13.863], [10.002, 3.916, 17.584], [1.526, 0.824, 14.031], [2.831, 6.194, 14.314], [1.521, 1.97, 12.44], [7.28, 7.97, 16.524], [2.837, 5.854, 12.275], [4.971, 0.847, 15.215], [5.622, 8.74, 13.677], [7.482, 3.542, 15.637], [9.587, 3.986, 11.876], [0.821, 5.8, 14.224], [4.729, 2.42, 15.974], [10.074, 2.849, 13.458], [4.385, 8.829, 16.27], [7.842, 4.597, 12.57], [4.171, 4.894, 15.018], [0.95, 1.419, 15.929]]}, "run_times": ["melt and quench of 2 cells with the learned potential PET-MAD, 64 runs (162 atoms): 1,965 to 5,062 s each on 4 vCPUs (AMD EPYC, Intel Xeon).", "r²SCAN relaxation, 128 runs (162 atoms): 95 to 1,274 s each on 16 vCPUs (AMD EPYC, Intel Xeon).", "HSE06 single point, 3 runs (162 atoms): 422 to 584 s each on 16 vCPUs (AMD EPYC)."]}